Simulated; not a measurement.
{"formula": "Ti3NbZn", "space_group": "C2/m", "property": "magnetic moments under pressure", "method": {"name": "r²SCAN, from cells of slightly less and more volume with the shape and atoms relaxed, at 0 K", "program": "dft", "known_error": "In our tests of r²SCAN on three strongly magnetic metals, the net moment's fall with pressure was within 12% of the measured one in two of them, but three times too small in YFe₂, and in 29 crystals whose d ln m/d ln V was 1 or more, another meta-GGA found no magnetic order in half, and typically differed by a factor of two in the rest."}, "notes": ["The remaining notes are on the crystal's structure and ground state.", "r²SCAN can give a metal moments that are too large, or that the real one lacks, and can choose the wrong order."], "values": {"log_moment_slope_with_log_volume": 3.91, "hydrostatic_bulk_modulus_GPa": 108}, "structure": {"cell": {"a": 9.883, "b": 4.643, "c": 7.713, "beta": 108.33}, "sites": [["Ti", "4i", 0.0511, 0, 0.3484], ["Ti", "4i", 0.2516, 0, 0.7552], ["Ti", "4i", 0.4323, 0, 0.1394], ["Nb", "4i", 0.3553, 0, 0.4499], ["Zn", "4i", 0.1358, 0, 0.0506]], "relaxed_in": "r²SCAN", "starting_structure": "a calculated one from the Alexandria database"}, "ground_state": {"method": "r²SCAN", "program": "dft", "energy_above_hull_meV_per_atom": 49, "magnetic_order": "antiferromagnetic"}, "notes_on_the_results": {"notes": ["With 2% less and more volume (steps of 0.02 in ln V), and the shape and atoms relaxed, in the same magnetic order, the pressure changes by +2.26 and −2.07 GPa, which is a bulk modulus of 108 GPa. Each 1% of volume changes a by 0.43%, b by 0.35% and c by 0.23%, and the angles too.", "The integral of the spin density's size, which is 0.67 μB per atom, changes by −7.95% when squeezed and by +7.69% when stretched, so d ln m/d ln V is 3.91."]}, "run_times": {"this_property": ["r²SCAN relaxation in a fixed cell, 9 runs (20 atoms, 288 k-points, spin-polarised): from 70 s (2 steps) to 3.6 min (4 steps) on 16 vCPUs (Intel Xeon), summing to 21 min."]}}